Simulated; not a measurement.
{"formula": "Nb12ZnAl3", "space_group": "Pmmm", "property": "Bader charges", "method": {"name": "r²SCAN, with Bader's analysis of the density", "program": "our DFT code", "known_error": "In our tests on over 100 crystals, our DFT code's and VASP's mean charges of an element differed by 0.01 e in the median, and by about 0.3 e at most, in perchlorates, where our DFT code's match a calculation with all the electrons."}, "notes": ["Sites are numbered by element in the order of the structure's list, and are given only where an element's atoms differ by 0.05 e or more.", "A Bader charge is not an oxidation state: in a salt it's usually smaller, and in an alloy it also counts how the atoms share the space.", "Our own script averages the atoms' charges, and gives any maximum of the density on a bond between two like atoms of a non-metal or metalloid to those atoms.", "Electrons between the atoms, as in an electride, count as an atom's unless the density has a maximum there."], "structure": {"cell": {"a": 5.174, "b": 5.183, "c": 10.334}, "sites": [["Nb", "2i", 0.2521, 0, 0], ["Nb", "2j", 0.2464, 0, 0.5], ["Nb", "2r", 0, 0.5, 0.1241], ["Nb", "2r", 0, 0.5, 0.3717], ["Nb", "4v", 0.5, 0.2469, 0.2491], ["Zn", "1f", 0.5, 0.5, 0], ["Al", "1h", 0.5, 0.5, 0.5], ["Al", "2q", 0, 0, 0.2504]], "relaxed_in": "r²SCAN", "starting_structure": "a calculated one from the Alexandria database"}, "values": {"mean_charges_e": {"Nb": 0.12, "Zn": -0.81, "Al": -0.21}, "charges_of_unlike_sites_e": {"Nb1": 0.16, "Nb2": 0.08, "Nb3": 0.14, "Nb4": 0.09, "Nb5": 0.12, "Al1": -0.31, "Al2": -0.16}, "mean_basin_volumes_Å3": {"Nb": 17.9, "Zn": 16.5, "Al": 15.2}}, "ground_state": {"method": "r²SCAN", "program": "our DFT code", "energy_above_hull_meV_per_atom": 46, "magnetic_order": "none"}, "run_times": {"this_property": ["Our DFT code, r²SCAN single point with Bader charges (16 atoms, 320 k-points): 24 s on 16 vCPUs (Intel Xeon)."]}}